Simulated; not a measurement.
{"formula": "La3NiSi3", "space_group": "Imm2", "property": "surface energy and work function", "of": {"face": "(0 1 1)", "terminations": ["La, with La at 0.79 Å, Si at 1.59 Å and Ni at 1.86 Å beneath it as cut", "La, with Si at 0.79 Å and Si at 1.13 Å beneath it as cut"]}, "method": {"name": "r²SCAN on a slab", "program": "dft", "known_error": "In our r²SCAN tests on four faces of Fe and Ni, work functions were 0.25 to 1.0 eV too low, and Fe's mean surface energy matched measurement; other magnets' are untested."}, "notes": ["The slab was started in the crystal's magnetic order, and no other was tried at the face.", "The surface stress is rough: in our test on one face of a metal, it went from 0.8 to 1.9 N/m with the mesh and the thickness.", "The slab's two sides differ, so its energy and stress are their means, and any pair of numbers is in the order of the terminations.", "The slab is bare and stoichiometric. A learned potential (PET-OMat) chose its cut and starting positions, from which r²SCAN relaxed it, with its middle held. A reconstruction may have been missed, and no other thickness was tried."], "caution": "Some of these results are doubtful; see the notes after them.", "values": {"mean_surface_energy_J_per_m2": 1.29, "work_function_eV": [2.49, 2.43], "mean_tensile_surface_stress_averaged_over_directions_N_per_m": 0.8, "outer_atoms_move_out_from_slab_middle_A": [{"La": -0.32}, {"La": 0.14}]}, "structure": {"cell": {"a": 4.088, "b": 4.414, "c": 18.307}, "sites": [["La", "2a", 0, 0, 0], ["La", "2a", 0, 0, 0.3647], ["La", "2b", 0, 0.5, 0.6797], ["Ni", "2b", 0, 0.5, 0.1131], ["Si", "2a", 0, 0, 0.5499], ["Si", "2a", 0, 0, 0.8166], ["Si", "2b", 0, 0.5, 0.2373]], "relaxed_in": "r²SCAN", "starting_structure": "a calculated one from the Materials Project", "slab": {"atoms": 21, "thickness_A": 12.9, "surface_cell": {"a": 4.09, "b": 9.63, "gamma": 77.8}}}, "ground_state": {"method": "r²SCAN", "program": "dft", "energy_above_hull_meV_per_atom": 27, "magnetic_order": "ferromagnetic", "kind_of_order_is_decided_in_this_method": false}, "notes_on_the_results": {"notes": ["Relaxing forms new La–Ni bonds of 2.32 Å in place of severed ones.", "It moves La atoms by up to 1.8 Å, so the values are of a face that has rearranged, and may no longer end as it was cut.", "The cut breaks 23.4 La–Si (3.13 to 3.34 Å), 10.4 La–La (3.87 to 3.90 Å) and 7.8 La–Ni (3.03 to 3.25 Å) bonds per nm², for the two new faces together.", "Another cut of this face gives 1.34 J/m², as the mean of its two sides.", "The remaining notes are on the crystal's structure and ground state.", "Learned potentials relaxed some other structures of this formula and put them higher, and DFT didn't calculate them, so one may still be lower.", "The magnetic order is undecided, since a rougher run with opposed spins, which are slight within the atomic spheres, ended near or below parallel spins and wasn't followed up. DFT often gives a metal weak moments that the real one lacks, so this one's may not be real."]}, "run_times": {"this_property": ["The learned potential PET-OMat, first guess at the structure, which DFT may not use (7 atoms): 7 s on 4 vCPUs (AMD EPYC).", "The learned potential PET-OMat, screening and relaxations of candidate slabs, 3 runs (at most 96 atoms): from 47 s (1 face) to 2.3 min (13 faces) on 16 vCPUs (AMD EPYC), summing to 3.9 min.", "r²SCAN relaxation in a fixed cell, 5 runs (spin-polarised, cell with vacuum): from 42 s (14 atoms, 81 k-points, 4 steps) to 5.0 min (21 atoms, 36 k-points, 6 steps) on 16 vCPUs, summing to 15 min.", "r²SCAN single point, 8 runs (spin-polarised): from 49 s (14 atoms, 182 k-points, cell with vacuum) to 12 min (21 atoms, 78 k-points, cell with vacuum) on 16 vCPUs, summing to 33 min.", "Together these used 14 vCPU-hours.", "These runs were for 5 cuts of its faces together."]}}